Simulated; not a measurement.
{"step": "TiCp(NH)Cl* → TiCp(NH)* + Cl*", "abbreviations": {"Cp": "cyclopentadienyl, C5H5"}, "face": "TiN(100)", "about": "Part of a network of reactions for the thermal atomic layer deposition of TiN on itself. The slab was cut from the crystal at rev-vdW-DF2's lattice (a = 4.230 Å), and is 6.4 Å thick, with its lowest 50% of atoms held and N and Ti outermost. In rev-vdW-DF2 it had the lowest surface energy of 6 endings with the film's own formula, of 6 low-index faces that aren't polar, each in its smallest cell. In rev-vdW-DF2's tests of this slab with Cl, CO and an adatom, a finer k-mesh than the energies' moved an energy of adsorption by up to 0.03 eV (1.4%), a wider cell (where the site was the same) by 0.010 eV (0.5%), and more held layers by 0.12 eV (6.2%), where the percentages are of those energies' mean size. Its low work function can bring the program's warning of density in the vacuum, but 7.5 Å more vacuum moved the energies of NH₃, NH₂ and Br by under 0.001 eV (0.1% of their binding). Vibrations are taken on a rigid slab, so by the reduced mass the stretch of a bond to one of its N, other than H's, can be a quarter or more too low.", "method": "Plane-wave PAW DFT in our DFT code. rev-vdW-DF2 made the structures and vibrations, from starts that learned potentials proposed, and r²SCAN+rVV10, optB88-vdW and RPBE are single points on those structures. optB88-vdW is close kin to rev-vdW-DF2, so their agreement shows little, and RPBE has no dispersion, so it binds large fragments too weakly. A star marks what is adsorbed. Each fragment is alone in its cell on a clean face, where a film that grows is crowded and rough. Energies are electronic, with no zero-point energy unless they say so. The slab is Ti48N48, with its lowest 48 atoms held, in a cell of 1.07 nm² by 25 Å, with a dipole correction. Its k-mesh is 2×2 shifted for structures and 3×3 for energies, which are extrapolated from a Gaussian smearing of 0.2 eV. Each energy had a search for lower electronic states. rev-vdW-DF2's also tested for a magnet, and the other methods have spin only where it found one. Wavenumbers are with the slab held still, so by the reduced mass the stretch of a bond to one of its atoms is too low, by up to about half where that atom is much the lighter. Reactants and products are each at their lowest found, and apart, from runs that aren't among those timed here. Atoms count as bonded within 1.22 times the sum of their covalent radii plus 0.1 Å, and hollows of different stacking aren't told apart.", "search": "The learned potential PET-MAD began 18 scans and 40 guesses with the bonds half made, and refined the lowest, which it also tried at 24 other places. Another learned potential climbed from 32 copies of the lowest tops. DFT tried 3 of the lowest paths, and a lower one may exist. Moves between sites and conformers are taken to be faster than the step. One calculator jumped between all these structures, which is the likely cause of any warning on its trajectory's energy.", "known_errors": ["Against 15 barriers of small molecules on Ru, Rh, Ir and NiAl, derived from measurements (three are those of functionals that match molecular beams, one of them RPBE), the mean absolute error was 0.41 eV (46% of the mean size) in rev-vdW-DF2, 0.50 (55%) in r²SCAN+rVV10, 0.35 (39%) in optB88-vdW and 0.16 (18%) in RPBE. On average rev-vdW-DF2 put the 7 from the gas 0.56 eV (77%) too low, the 5 splittings on the surface 0.29 eV (31%) too low and the 3 recombinations 0.28 eV (22%) too high. In rev-vdW-DF2, 29 differences between them of over 0.2 eV (0.87 on average) were 58% off, and 86% had the right sign. So rev-vdW-DF2 missed our pass mark (0.2 eV and 25%, with differences under 50% off and 85% right in sign). RPBE met it. Trends between faces are barely tested. No measured case had a halogen, a precursor or a large ligand, or was on Mo or a silicide.", "In all 26 whole reactions that were checked against tabulated enthalpies (of metal halides, carbonyls and RuO₄), all four methods put the way from the gaseous precursor to the film too far uphill, by a mean 1.6 to 1.9 eV a molecule (47% to 57% of the mean size). Their spread doesn't show this error, and how it's shared among the steps is unknown.", "A random 162 steps were searched again on PET-MAD alone, about three times as hard and from another seed. In rev-vdW-DF2 its top was over 0.1 eV lower (about 14% of a typical barrier) in 24, and that much higher in 11. Only 10 of the lower ones were converged saddles that lead to the products, and those were at most 0.5 eV lower.", "As a test of the program alone, VASP made r²SCAN+rVV10 single points on the same structures for 1099 steps of smaller fragments without spin. Its barriers differed from our DFT code's by a mean 0.004 eV (0.6% of their mean size), and by at most 0.03."], "outcome": "The top is a saddle that was converged on DFT's forces, with a negative curvature along its mode. DFT relaxations from its two sides gave the structures before and after it. Those could stop at 0.05 eV/Å, so either may be a shelf and no true minimum.", "top_above_the_reactants_eV": {"rev-vdW-DF2": 1.09, "r²SCAN+rVV10": 1.0, "optB88-vdW": 1.05, "RPBE": 0.98, "range": "0.11 eV, 11% of their mean size (0.09 eV without RPBE)"}, "reaction_energy_eV": {"rev-vdW-DF2": 0.87, "r²SCAN+rVV10": 0.72, "optB88-vdW": 0.83, "RPBE": 0.57, "range": "0.30 eV, 40% of their mean size (0.15 eV without RPBE)", "signs": "agree"}, "rates": {"about": "By transition-state theory, at kT/h over the highest in free energy of the top and the two sides, with no tunnelling, diffusion or count of equivalent paths. Where two fragments meet, a constant is per site, and is to be multiplied by both coverages. The adsorbate's atoms vibrate harmonically on a rigid slab, with imaginary modes and those under 50 cm⁻¹ raised to that, which understates the entropy of what is loosely bound.", "°C": [200, 300, 400], "forward": {"rev-vdW-DF2_zero_point_change_to_the_top_eV": -0.03, "rev-vdW-DF2_prefactor_over_the_top_at_300_°C_per_s": "1.0e+13", "log10_rate_constant_per_s": {"rev-vdW-DF2": [1.7, 3.7, 5.1], "r²SCAN+rVV10": [2.7, 4.5, 5.8], "optB88-vdW": [2.1, 4.1, 5.4], "RPBE": [2.9, 4.7, 5.9], "range": [1.2, 1.0, 0.8], "range_without_RPBE": [1.0, 0.8, 0.7]}}, "backward": {"rev-vdW-DF2_zero_point_change_to_the_top_eV": 0.0, "rev-vdW-DF2_prefactor_over_the_top_at_300_°C_per_s": "1.5e+12", "log10_rate_constant_per_s": {"rev-vdW-DF2": [9.9, 10.3, 10.6], "r²SCAN+rVV10": [9.3, 9.8, 10.1], "optB88-vdW": [9.9, 10.3, 10.6], "RPBE": [7.8, 8.6, 9.1], "range": [2.1, 1.7, 1.5], "range_without_RPBE": [0.6, 0.5, 0.5]}}}, "in_rev-vdW-DF2": {"apart": {"TiCp(NH)Cl*": "Ti to 1 N and 4 Ti; Cl to 1 Ti; N to 1 Ti", "TiCp(NH)*": "Ti to 1 N and 4 Ti; N to 1 Ti", "Cl*": "Cl to 1 Ti"}, "along_the_path": {"before": {"eV_against_the_top_on_the_structures_mesh": -1.1, "parting_Ti1–Cl12_Å": 2.39, "bonded": "Ti to 1 N and 4 Ti; Cl to 1 Ti; N to 1 Ti"}, "top": {"eV_against_the_top_on_the_structures_mesh": 0.0, "parting_Ti1–Cl12_Å": 3.43, "bonded": "Ti to 1 N and 4 Ti; Cl to 2 Ti; N to 1 Ti"}, "after": {"eV_against_the_top_on_the_structures_mesh": -0.25, "parting_Ti1–Cl12_Å": 4.7, "bonded": "Ti to 1 N and 4 Ti; Cl to 1 Ti; N to 1 Ti"}}, "at_the_top": {"bonds_to_the_slab_Å": {"Ti1–N(s)": [1.98], "Ti1–Ti(s)": [2.82, 3.06, 3.06, 3.16], "Cl12–Ti(s)": [2.7, 2.74], "N13–Ti(s)": [2.03]}, "own_bonds_Å": {"Ti1–C2": 2.38, "Ti1–C4": 2.38, "C2–C4": 1.42, "Ti1–C6": 2.38, "C4–C6": 1.43, "Ti1–C8": 2.37, "C6–C8": 1.43, "Ti1–C10": 2.38, "C2–C10": 1.42, "C8–C10": 1.42, "Ti1–N13": 1.84}, "bader_charge_e": -0.65, "bader_charges_e": {"Ti1": 1.56, "C2": -0.13, "C4": -0.15, "C6": -0.23, "C8": -0.17, "C10": -0.13, "Cl12": -0.71, "N13": -1.29}, "work_function_eV": {"clean": 3.17, "with_it": 3.82}, "d_band_centre_of_the_bonded_atoms_when_clean_eV": 0.79, "moment_of_the_cell_μB": 0.91, "largest_move_of_a_slab_atom_Å": 0.24, "wavenumbers_cm-1": "64i 58 70 82 93 124 137 179 192 198 290 318 364 438 461 598 602 611 700 770 776 794 827 828 873 878 993 996 1041 1052 1112 1237 1344 1348 1413 1417 3044 3131 3137 3144 3153 3430", "structure_Å": "Ti1 0.00 0.00 2.04; C2 0.44 0.70 4.27; H3 1.21 0.17 4.83; C4 0.67 1.81 3.42; H5 1.62 2.30 3.24; C6 -0.58 2.17 2.83; H7 -0.77 3.06 2.23; C8 -1.57 1.25 3.30; H9 -2.63 1.26 3.05; C10 -0.93 0.36 4.20; H11 -1.41 -0.47 4.72; Cl12 3.41 -0.24 2.27; N13 0.28 -1.82 2.09; H14 0.44 -2.61 2.73; Ti(s) -0.44 2.29 -0.09; Ti(s) -2.17 -0.27 -0.11; Ti(s) 0.41 -1.98 0.08; Ti(s) 2.18 0.57 -0.04; N(s) 0.00 0.15 0.06; Ti(s) 4.53 -1.07 -0.04"}}, "run_times": ["a search for a fragment's poses with the learned potential PET-MAD (110 atoms): 763 s on 16 vCPUs (AMD EPYC).", "a search for a step's saddles with the learned potential PET-MAD (110 atoms): 431 s on 16 vCPUs (Intel Xeon).", "rev-vdW-DF2 search for a saddle and its ends in our DFT code, with the learned potential PET-MAD choosing the steps, 2 runs (110 atoms): 1,305 to 1,569 s each on 16 vCPUs (AMD EPYC, Intel Xeon).", "rev-vdW-DF2 relaxation of a slab in our DFT code (96 atoms): 72 s on 16 vCPUs (Intel Xeon).", "rev-vdW-DF2 single point on a slab in our DFT code, with a search for lower electronic states, 2 runs (96 atoms): 53 to 339 s each on 16 vCPUs (AMD EPYC, Intel Xeon).", "r²SCAN+rVV10 single point on a slab in our DFT code, with a search for lower electronic states (96 atoms): 141 s on 16 vCPUs (AMD EPYC).", "optB88-vdW single point on a slab in our DFT code, with a search for lower electronic states (96 atoms): 53 s on 16 vCPUs (AMD EPYC).", "RPBE single point on a slab in our DFT code, with a search for lower electronic states (96 atoms): 125 s on 16 vCPUs (Intel Xeon).", "searches for saddles and their ends with a learned potential, and not DFT (110 atoms): 28 s on one shared H100.", "rev-vdW-DF2 single point on a slab in our DFT code, with a search for lower electronic states (110 atoms): 172 s on 32 vCPUs (AMD EPYC).", "r²SCAN+rVV10 single point on a slab in our DFT code, with a search for lower electronic states (110 atoms): 291 s on 32 vCPUs (AMD EPYC).", "optB88-vdW single point on a slab in our DFT code, with a search for lower electronic states (110 atoms): 284 s on 32 vCPUs (Intel Xeon).", "RPBE single point on a slab in our DFT code, with a search for lower electronic states (110 atoms): 149 s on 32 vCPUs (AMD EPYC).", "rev-vdW-DF2 force constants of an adsorbate by finite differences in our DFT code, 3 runs (110 atoms): 756 to 1,495 s each on 16 vCPUs (AMD EPYC, Intel Xeon)."]}